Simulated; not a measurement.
{"formula": "Cs3NdPm2S6", "space_group": "C2/m", "property": "relaxed structure and formation energy", "method": {"name": "r²SCAN+rVV10", "program": "our DFT code"}, "notes": ["A learned potential took the relaxation's first steps, and DFT finished it. No distortion of lower symmetry was looked for, except any that an order of spins or orbitals brings, so the crystal may be unstable against one.", "The hull is built from a list of measured and predicted phases of these elements, in the same method. Most of those were relaxed by a learned potential and then loosely by DFT, which in a few left the potential's cell as it was.", "The density takes Pm's mass number as 145.", "A label such as Cs1 counts that element's sites, in the structure's order.", "The formation energy is relative to bcc Cs, double hcp Nd, double hcp Pm and orthorhombic S₈.", "Our list of phases has no other structure of this formula, so none was compared.", "Nd and Pm are calculated as trivalent, with their 4f electrons held in the core, so those moments and levels are left out. Their PAW files are pslibrary's, regenerated with an added f projector that was set by agreement with VASP.", "Holding 4f in the core leaves false steps in formation energy from one lanthanide to the next. The energy above the hull mostly cancels these steps. A frozen 4f shell overstates the lanthanides' contraction. In our r²SCAN tests against measured cells, insulators' volumes were typically 2% too large with Pr or Nd and 1 to 2% too small with Dy to Tm, against 0.5% too large with Y, La or Lu.", "Promethium has no stable isotope, so this crystal is radioactive.", "The gap in r²SCAN+rVV10 is usually too narrow, but the 4f levels that are left out, above all Pr's and Tb's, can really lie inside a wide gap, and make the real one narrower still."], "structure": {"cell": {"a": 7.25, "b": 12.557, "c": 8.405, "beta": 106.7}, "sites": [["Cs", "2a", 0, 0, 0], ["Cs", "4g", 0, 0.3336, 0], ["Nd", "2d", 0, 0.5, 0.5], ["Pm", "4h", 0, 0.1667, 0.5], ["S", "4i", 0.2275, 0, 0.6878], ["S", "8j", 0.2303, 0.3324, 0.688]], "relaxed_in": "r²SCAN+rVV10", "before_relaxation": {"source": "a calculated one from the Alexandria database", "space_group": "C2/m", "cell": {"a": 7.328, "b": 12.692, "c": 8.457, "beta": 106.79}, "sites": [["Cs", "2a", 0, 0, 0], ["Cs", "4g", 0, 0.3334, 0], ["Nd", "2d", 0, 0.5, 0.5], ["Pm", "4h", 0, 0.1667, 0.5], ["S", "4i", 0.2268, 0, 0.6859], ["S", "8j", 0.2295, 0.3324, 0.6859]]}}, "values": {"formation_energy_eV_per_atom": -2.141, "energy_above_hull_meV_per_atom": 3, "band_gap_eV": 2.4, "gap_is_direct": false, "least_direct_gap_eV": 2.65, "density_g_per_cm3": 4.65, "volume_Å3_per_atom": 30.54, "magnetic_order_without_4f_moments": "none", "dimensions_of_bonding": 3, "is_polar": false, "nearest_neighbours_Å": {"Pm–S": 2.85, "Nd–S": 2.86, "Cs–S": 3.48}, "neighbours": {"Cs1": "6 S (2 at 3.48 and 4 at 3.49 Å)", "Cs2": "6 S (2 at 3.48 and 4 at 3.49 Å)", "Nd": "6 S at 2.86 Å [NdS₆ octahedron, angles 85 to 95°]", "Pm": "6 S at 2.85 Å [PmS₆ octahedron, angles 85 to 94°]", "S1": "2 Pm at 2.85 Å, 1 Nd at 2.86 Å and 3 Cs (1 at 3.48 and 2 at 3.49 Å)", "S2": "2 Pm at 2.85 Å, 1 Nd at 2.86 Å and 3 Cs (1 at 3.48 and 2 at 3.49 Å)"}, "lowest_mixture_of_other_formulas": [{"formula": "CsPmS2", "space_group": "P6_3/mmc", "share_of_atoms": 0.667, "formation_energy_eV_per_atom": -2.147, "structure_is_by_analogy": true}, {"formula": "CsNdS2", "space_group": "P6_3/mmc", "share_of_atoms": 0.333, "formation_energy_eV_per_atom": -2.136, "structure_is_from": "the Materials Project"}], "energy_above_that_mixture_meV_per_atom": 3}, "notes_on_the_results": {"notes": ["Through its 6 S, Nd shares edges with 6 Pm. Through its 6 S, Pm shares edges with 3 Nd and 3 Pm. That count leaves out Cs.", "No moments survive from a start with parallel spins.", "The band gap is indirect, from Γ to the zone-boundary point k = (0, 1, 0). The least direct gap lies at a point near k = (0.5, 0.39, −0.5). Here k is in the reciprocal axes of the conventional cell."], "on_the_method": {"known_error": "On compounds with a large volume per atom in our tests, it missed measured formation enthalpies by 0.06 eV per atom and volumes by 1.7% on average. Its competing phases and elements may have used any of our builds. Put on one zero, their energies agreed within 0.13 meV per atom in nine of ten, but about one magnetic run in fifty ended in another state."}}, "run_times": {"relaxation_and_ground_state": ["The learned potential PET-OMat, first guess at the structure, which DFT may not use (12 atoms): 5 s on 4 vCPUs (AMD EPYC).", "Our DFT code, r²SCAN+rVV10 single point (12 atoms, 24 k-points, spin-polarised): 24 s on 4 vCPUs (Intel Xeon).", "Our DFT code, r²SCAN+rVV10 single point (12 atoms, 100 k-points): 4 s on 16 vCPUs (AMD EPYC).", "Our DFT code, r²SCAN+rVV10 relaxation (12 atoms, 24 k-points, 6 steps): 16 s on 16 vCPUs (Intel Xeon).", "Our DFT code, r²SCAN+rVV10 single point with band energies, 3 runs (12 atoms, 30 k-points): from 6 s (bands at 77 k-points) to 11 s (bands at 51 k-points) on 16 vCPUs, summing to 27 s.", "Together these used 14 vCPU-minutes."]}}